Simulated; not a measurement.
{"formula": "Mn5Ge3", "space_group": "P6_3/mcm", "property": "Bader charges", "method": {"name": "r²SCAN, with Bader's analysis of the density", "program": "our DFT code", "known_error": "In our tests on over 100 crystals, our DFT code's and VASP's mean charges of an element differed by 0.01 e in the median, and by about 0.3 e at most, in perchlorates, where our DFT code's match a calculation with all the electrons."}, "notes": ["Sites are numbered by element in the order of the structure's list, and are given only where an element's atoms differ by 0.05 e or more.", "A Bader charge is not an oxidation state: in a salt it's usually smaller, and in an alloy it also counts how the atoms share the space.", "Our own script averages the atoms' charges, and gives any maximum of the density on a bond between two like atoms of a non-metal or metalloid to those atoms.", "Electrons between the atoms, as in an electride, count as an atom's unless the density has a maximum there.", "The remaining notes are on the crystal's structure and ground state.", "r²SCAN can give a metal moments that are too large, or that the real one lacks, and can choose the wrong order.", "r²SCAN's large moments on Mn made several metals' volumes over 5% too large in our tests."], "structure": {"cell": {"a": 7.19, "c": 5.002}, "sites": [["Mn", "4d", "1/3", "2/3", 0], ["Mn", "6g", 0.2414, 0, 0.25], ["Ge", "6g", 0.6052, 0, 0.25]], "relaxed_in": "r²SCAN", "starting_structure": "a calculated one from the Materials Project"}, "values": {"mean_charges_e": {"Mn": 0.48, "Ge": -0.8}, "charges_of_unlike_sites_e": {"Mn1": 0.39, "Mn2": 0.54}, "mean_basin_volumes_Å3": {"Mn": 12.2, "Ge": 17.1}}, "ground_state": {"method": "r²SCAN", "program": "our DFT code", "energy_above_hull_meV_per_atom": 0, "magnetic_order": "ferromagnetic"}, "run_times": {"this_property": ["Our DFT code, r²SCAN single point with Bader charges (16 atoms, 480 k-points, spin-polarised): 43 s on 16 vCPUs (AMD EPYC)."]}}